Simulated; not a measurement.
{"formula": "Ba2TiSe3S", "space_group": "Immm", "property": "Seebeck coefficient against doping and temperature", "of": {"carriers": "holes"}, "method": {"name": "Boltzmann equation at a constant relaxation time, on HSE06's bands with spin–orbit coupling, as our own script fitted them to its levels and r²SCAN's", "program": "The DFT code and BoltzTraP2 26.3.1", "known_error": "In our tests on five undoped semimetals at 300 K, it had the wrong sign in two, and missed the measured coefficients by 8 to 79 μV/K, while it gave another, Fe₂VAl, a false gap of about 1 eV. In later tests with the DFT code on ScAs and WSi₂, whose bands overlap by over 1 eV, it had the right signs, and missed their small coefficients by up to 7 μV/K. In our tests on 16 doped crystals with gaps under 1 eV in r²SCAN, it missed 66 measured coefficients by 20 μV/K in the median, and nine in ten by under 70. Our checks add no k-points between the lines that a note describes, so a value can occasionally be off by several times what they show, above all where many bands cross near an edge, as in a supercell."}, "notes": ["The undoped values hang on the gap, and the coefficient above all on the assumption that electrons and holes have the same relaxation time. At 300 K they hold only for a perfect crystal, since a real one's defects can outnumber so few carriers.", "Each mass is that of one parabolic band with as many holes and the same conductivity or Seebeck coefficient. Those are of the holes alone, and count the undoped crystal's own among them.", "The values without an axis are for grains of all orientations side by side.", "While one sign of carrier conducts, the coefficient depends on how the relaxation time changes with energy, and not on its length. The second set of values has scattering in proportion to the density of states, which in doped crystals missed measurements by more, nearly always falling short, and sometimes had the wrong sign.", "The highest power factor is sought among the dopings of 10¹⁷ to 10²¹ per cm³ that give the coefficient the carriers' own sign, and leave the Fermi level within 0.5 eV of the gap.", "Doping only moves the Fermi level in the static crystal's bands, which is crude at 10²¹ per cm³. Phonon drag and polarons are left out, and whether the crystal can be so doped or so heated isn't calculated."], "caution": "Some of these results are doubtful; see the notes after them.", "structure": {"cell": {"a": 4.757, "b": 4.969, "c": 16.338}, "sites": [["Ba", "4i", 0, 0, 0.3589], ["Ti", "2a", 0, 0, 0], ["Se", "2d", 0.5, 0, 0.5], ["Se", "4i", 0, 0, 0.1612], ["S", "2b", 0, 0.5, 0.5]], "relaxed_in": "r²SCAN+rVV10", "starting_structure": "a calculated one from the Alexandria database"}, "values": {"net_doping_per_cm3": [1e+18, 1e+19, 1e+20, 1e+21], "seebeck_coefficient_microvolt_per_K": {"300 K": [515, 327, 164, 51], "600 K": [-68, 362, 251, 104], "900 K": [-110, -4, 282, 144]}, "seebeck_coefficient_with_scattering_by_density_of_states_microvolt_per_K": {"300 K": [370, 189, 83, 3], "600 K": [-309, 128, 155, 26], "900 K": [-258, -247, 84, 55]}, "seebeck_coefficient_by_axis_microvolt_per_K": {"a": {"300 K": [548, 362, 185, 51], "600 K": [-207, 316, 265, 107], "900 K": [-185, -108, 270, 150]}, "b": {"300 K": [541, 354, 180, 52], "600 K": [-109, 360, 261, 105], "900 K": [-132, -31, 283, 145]}, "c": {"300 K": [480, 290, 132, 49], "600 K": [535, 408, 226, 97], "900 K": [472, 439, 292, 133]}}, "conductivity_over_relaxation_time_1e18_per_ohm_m_s": {"300 K": [0.047, 0.46, 4.3, 33], "600 K": [0.23, 0.43, 3.7, 29], "900 K": [1.4, 1.3, 3.2, 25]}, "conductivity_over_relaxation_time_by_axis_1e18_per_ohm_m_s": {"a": {"300 K": [0.032, 0.32, 3.5, 32], "600 K": [0.31, 0.4, 3.3, 29], "900 K": [2.1, 1.7, 3.1, 25]}, "b": {"300 K": [0.044, 0.44, 4.6, 40], "600 K": [0.29, 0.49, 4.3, 36], "900 K": [1.9, 1.6, 3.8, 31]}, "c": {"300 K": [0.065, 0.62, 4.7, 26], "600 K": [0.093, 0.41, 3.6, 24], "900 K": [0.33, 0.49, 2.8, 20]}}, "undoped_seebeck_coefficient_microvolt_per_K": {"300 K": -315, "600 K": -170, "900 K": -120}, "undoped_seebeck_coefficient_with_scattering_by_density_of_states_microvolt_per_K": {"300 K": -417, "600 K": -340, "900 K": -257}, "undoped_seebeck_coefficient_by_axis_microvolt_per_K": {"a": {"300 K": -548, "600 K": -276, "900 K": -191}, "b": {"300 K": -420, "600 K": -204, "900 K": -141}, "c": {"300 K": 837, "600 K": 560, "900 K": 476}}, "undoped_conductivity_over_relaxation_time_1e18_per_ohm_m_s": {"300 K": 0.0026, "600 K": 0.26, "900 K": 1.5}, "undoped_conductivity_over_relaxation_time_by_axis_1e18_per_ohm_m_s": {"a": {"300 K": 0.0036, "600 K": 0.37, "900 K": 2.1}, "b": {"300 K": 0.0032, "600 K": 0.33, "900 K": 1.9}, "c": {"300 K": 0.001, "600 K": 0.07, "900 K": 0.32}}, "undoped_carriers_of_each_sign_per_cm3": {"300 K": 1.6e+16, "600 K": 1.7e+18, "900 K": 1.1e+19}, "fermi_level_below_the_valence_band_top_eV": {"300 K": [-0.07, -0.01, 0.07, 0.23], "600 K": [-0.19, -0.11, 0.02, 0.21], "900 K": [-0.23, -0.2, -0.05, 0.17]}, "conductivity_mass_in_electron_masses": {"300 K": [0.6, 0.61, 0.66, 0.86], "600 K": [0.73, 0.73, 0.76, 0.96], "900 K": [0.89, 0.89, 0.92, 1.1]}, "seebeck_mass_in_electron_masses": {"300 K": [1.2, 1.3, 1.5, 1.7], "600 K": [1.5, 1.5, 1.6, 1.9], "900 K": [1.7, null, 1.8, 1.9]}, "highest_power_factor_over_relaxation_time_1e10_W_per_m_K2_s": {"300 K": 12, "600 K": 32, "900 K": 52}, "doping_at_that_power_factor_per_cm3": {"300 K": 2e+20, "600 K": 6e+20, "900 K": 9e+20}, "seebeck_coefficient_at_that_power_factor_microvolt_per_K": {"300 K": 137, "600 K": 130, "900 K": 151}, "gap_of_these_bands_eV": 0.36}, "ground_state": {"method": "r²SCAN+rVV10", "program": "dft", "energy_above_hull_meV_per_atom": 25, "magnetic_order": "none"}, "notes_on_the_results": {"notes": ["The bands are r²SCAN's, corrected by a fit to HSE06's own levels at 47 k-points. Near the edges the fit misses a point that is left out of it by about 4 meV, on average.", "The bands have a gap of 0.36 eV, against a gap of 0.01 eV in r²SCAN with spin–orbit coupling. HSE06 was made self-consistent on a thin k-mesh, which can widen a narrow gap by about 0.05 eV.", "Within 0.3 eV of their top, the valence bands have maxima at Γ (one valley), at the zone-boundary point k = (0.5, 0.5, 0) (one valley, 0.06 eV lower), at Γ (one valley, 0.11 eV lower), at the zone-boundary point k = (0.5, 0.5, 0) (2 valleys, 0.28 eV lower) and further off at other points. Here k is in the reciprocal axes of the conventional cell. Valleys with a barrier of under 15 meV between them count as one. Where two bands cross, the interpolation can make the crossing look like a valley.", "The sums count the calculated bands' states within 1.2 eV of the band edges, with BoltzTraP2's limit on the Fermi function's argument (fd._FD_XMAX) set to 60. For the second set, our script finds the mean squared velocity at each energy in bins of 0.005 meV, on up to eight randomly shifted k-meshes.", "BoltzTraP2 interpolated the bands from 774 k-points that symmetry leaves distinct, and misses further points near the edges by about 1 meV. The crystal's lattice planes lie up to 8.2 Å apart, so each k-point near a band edge was put on a line of 16 across the zone, at right angles to those planes. As a check, the sums were repeated with lines of half as many, and with a Fourier series that is smoother from one line to the next, each time with other random shifts. That changes the given tables of Seebeck coefficients and conductivities by 1% or less, with a coefficient's size taken as at least 86 μV/K and at most 500. A Seebeck mass is also null where the coefficient is under 10 μV/K in size.", "If the real crystal has a gap, even HSE06 may leave it too narrow or closed, since the structure was relaxed without one, which can move the bonds that set it.", "The undoped crystal's own electrons and holes change the coefficient by 10 μV/K or more up to 10¹⁹ per cm³ at 600 K and up to 10²⁰ at 900 K, and the second set's often at heavier doping and lower temperature too. Those values, of which some even have their sign reversed, hang on the gap, and on giving electrons and holes the same relaxation time.", "The remaining notes are on the crystal's structure and ground state.", "The ground state's bands, in r²SCAN+rVV10, touch or overlap only slightly, and that functional can close a real gap."]}, "run_times": {"this_property": ["r²SCAN single point, 2 runs (7 atoms): 9 s (64 k-points) and 22 s (480 k-points) on 4 vCPUs (AMD EPYC).", "r²SCAN single point with band energies, 2 runs (7 atoms, 240 k-points): 14 s (bands at 627 k-points) and 21 s (bands at 221 k-points) on 16 vCPUs.", "r²SCAN single point with band energies (7 atoms, 240 k-points, bands at 9 k-points): 13 s on 4 vCPUs (AMD EPYC).", "r²SCAN+SOC single point with band energies, 7 runs (7 atoms, 288 k-points): from 10 s (bands at 42 k-points) to 1.7 min (bands at 114 k-points) on 16 vCPUs, summing to 4.7 min.", "Gaussian-process model of a hybrid's correction to the bands, 3 runs: 1 to 2 s each on 4 vCPUs (AMD EPYC), summing to 5 s.", "HSE06+SOC single point with band energies, 2 runs (7 atoms, 25 k-points, light settings): 90 s (bands at 17 k-points) and 98 s (bands at 21 k-points) on 16 vCPUs (Intel Xeon).", "r²SCAN+SOC single point with band energies, 3 runs (7 atoms, 288 k-points, bands at 148 k-points): 26 to 38 s each on 16 vCPUs (Intel Xeon), summing to 92 s.", "BoltzTraP2, band interpolation and Boltzmann transport, 3 runs (7 atoms, 8 bands): from 29 s to 49 s (both of those: 774 irreducible k-points) on 4 vCPUs (AMD EPYC), summing to 2.0 min.", "BoltzTraP2, band interpolation and search for valleys (7 atoms, 8 bands, 336 irreducible k-points): 16 s on 4 vCPUs (AMD EPYC).", "Together these used 2.9 vCPU-hours."]}}